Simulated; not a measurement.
{"step": "CH3NCH* → CH3N* + CH*", "covered_by": "Si*, 15 in the cell, or 13.5 a nm²", "face": "CoSi₂(111)", "about": "Part of a network of reactions for the thermal atomic layer deposition of CoSi2 on itself. The slab was cut from the crystal at rev-vdW-DF2's lattice (a = 5.349 Å), and is 10.7 Å thick, with its lowest 50% of atoms held and Si outermost. In rev-vdW-DF2 it had the lowest surface energy of 18 endings of 9 low-index faces that aren't polar, each in its smallest cell, at chemical potentials midway between those of the film's equilibria with its two neighbouring solids. In rev-vdW-DF2's tests of this slab with Cl, CO and an adatom, a finer k-mesh than the energies' moved an energy of adsorption by up to 0.02 eV (1.6%), a wider cell (where the site was the same) by 0.01 eV (1.2%), and more held layers by 0.09 eV (7.5%), where the percentages are of those energies' mean size.", "method": "Plane-wave PAW DFT in our DFT code. rev-vdW-DF2 made the structures and vibrations, from starts that learned potentials proposed, and r²SCAN+rVV10, optB88-vdW and RPBE are single points on those structures. optB88-vdW is close kin to rev-vdW-DF2, so their agreement shows little. RPBE has no dispersion, so it binds large fragments too weakly, to the slab and to each other. A star marks what is adsorbed. Energies are electronic, with no zero-point energy unless they say so. PET-MAD ran with D3 dispersion. The slab is Co36Si72, with its lowest 54 atoms held, in a cell of 1.12 nm² by 30 Å, with a dipole correction. Its k-mesh is 2×2 shifted for structures and 3×3 shifted for energies, which are extrapolated from a Gaussian smearing of 0.2 eV. Each energy had a search for lower electronic states. rev-vdW-DF2's also tested for a magnet, and the other methods have spin only where it found one. In a bond or a structure the slab's atoms are marked (s) and the layer's (l), and z is from the slab's highest atom under the layer alone. Atoms count as bonded within 1.22 times the sum of their covalent radii plus 0.1 Å, and hollows of different stacking aren't told apart. Wavenumbers are with the slab held still, so by the reduced mass the stretch of a bond to one of its atoms is too low, by up to about half where that atom is much the lighter. The layer is held still too, so the stretch of a heavy atom's bond to one of its light atoms can be several times too low. The layer serves as the surface. Its atoms stay near their places in the lowest arrangement found in which all touch the slab, and none of the slab's moves by over about 1.8 Å. Each energy is taken against that layer alone. Whatever the equation names is added to the whole layer. Whether such a layer would form, or last at a process's temperature, isn't tested here. Each reactant and product is at its lowest found, in a cell of its own with the whole layer.", "the_layer_alone_in_rev-vdW-DF2": {"copies_by_their_bonds": {"Si to 1 Co and 3 Si": 9, "Si to 1 Si": 6}, "contacts_of_bonding_length_between_copies": {"Si–Si": 18}}, "search": "The learned potential PET-MAD began 18 scans and 40 guesses with the bonds half made, and refined the lowest. DFT tried 3 of its lowest paths, and a lower one may exist. Moves between sites are taken to be faster than the step.", "known_errors": ["Against 15 barriers of small molecules on Ru, Rh, Ir and NiAl, derived from measurements (three are those of functionals that match molecular beams, one of them RPBE), the mean absolute error was 0.41 eV (46% of the mean size) in rev-vdW-DF2, 0.50 (55%) in r²SCAN+rVV10, 0.35 (39%) in optB88-vdW and 0.16 (18%) in RPBE. On average rev-vdW-DF2 put the 7 from the gas 0.56 eV (77%) too low, the 5 splittings on the surface 0.29 eV (31%) too low and the 3 recombinations 0.28 eV (22%) too high. In rev-vdW-DF2, 29 differences between them of over 0.2 eV (0.87 on average) were 58% off, and 86% had the right sign. So rev-vdW-DF2 missed our pass mark (0.2 eV and 25%, with differences under 50% off and 85% right in sign). RPBE met it. Trends between faces are barely tested. No measured case had a halogen, a precursor or a large ligand, or was on Mo or a silicide.", "That check is of clean faces. Among spectators only two values were checked, water's binding among O on Ru and CO's barrier to burning among O on Rh (with 0.44 of a layer, against the measured 0.5), and the mean absolute error was 0.18 eV (20% of the mean size) in rev-vdW-DF2, 0.33 (37%) in r²SCAN+rVV10, 0.18 (21%) in optB88-vdW and 0.27 (30%) in RPBE. These are too few for a pass.", "A lower arrangement may exist. A fragment that is no step's reactant has seldom had such a start.", "Of 161 random states and tops on covered faces, a search twice as long from another seed found one lower by over 0.1 eV for 29 (18%), by 1.12 eV at most, and only a higher one for 25. It found one for 1 of the 2 that had none.", "In 14 random cases with no spin in the narrower cells, VASP's r²SCAN+rVV10 gave the saddles' heights over their two ends within 0.008 eV of this program's on average (1.0% of their mean size), and 0.04 eV at worst."], "outcome": "The top is a saddle that was converged on DFT's forces, with a negative curvature along its mode. DFT relaxations from its two sides gave the structures before and after it. Those could stop at 0.05 eV/Å, so either may be a shelf and no true minimum.", "top_above_the_reactants_eV": {"covered": {"rev-vdW-DF2": 1.22, "r²SCAN+rVV10": 1.26, "optB88-vdW": 1.2, "RPBE": 1.27, "range": "0.07 eV, 6% of their mean size (0.06 eV without RPBE)"}, "clean": {"rev-vdW-DF2": 1.47, "r²SCAN+rVV10": 1.58, "optB88-vdW": 1.43, "RPBE": 1.59}}, "top_above_the_products_eV": {"covered": {"rev-vdW-DF2": 2.02, "r²SCAN+rVV10": 2.34, "optB88-vdW": 2.02, "RPBE": 2.0, "range": "0.34 eV, 16% of their mean size (0.32 eV without RPBE)"}, "clean": {"rev-vdW-DF2": 0.38, "r²SCAN+rVV10": 0.52, "optB88-vdW": 0.33, "RPBE": 0.33}}, "reaction_energy_eV": {"covered": {"rev-vdW-DF2": -0.8, "r²SCAN+rVV10": -1.08, "optB88-vdW": -0.82, "RPBE": -0.72, "range": "0.36 eV, 42% of their mean size (0.28 eV without RPBE)", "signs": "agree"}, "clean": {"rev-vdW-DF2": 1.09, "r²SCAN+rVV10": 1.06, "optB88-vdW": 1.1, "RPBE": 1.26}}, "rise_of_the_top_from_the_clean_face_eV": {"rev-vdW-DF2": -0.31, "r²SCAN+rVV10": -0.37, "optB88-vdW": -0.26, "RPBE": -0.05, "range": "0.32 eV, 129% of their mean size (0.11 eV without RPBE)", "signs": "agree"}, "rates": {"about": "By transition-state theory, at kT/h over the highest in free energy of the top and the two sides, with no tunnelling, diffusion or count of equivalent paths. Where two fragments meet, a constant is per site, and is to be multiplied by both coverages. The adsorbate's atoms vibrate harmonically on a rigid slab, with imaginary modes and those under 50 cm⁻¹ raised to that, which understates the entropy of what is loosely bound. They leave out the layer's own vibrations and the entropy of its arrangements.", "°C": [200, 300, 400], "forward": {"rev-vdW-DF2_zero_point_change_to_the_top_eV": -0.06, "rev-vdW-DF2_prefactor_over_the_top_at_300_°C_per_s": "5.6e+12", "log10_rate_constant_per_s": {"rev-vdW-DF2": [0.3, 2.5, 4.1], "r²SCAN+rVV10": [-0.1, 2.2, 3.8], "optB88-vdW": [0.6, 2.7, 4.3], "RPBE": [-0.2, 2.1, 3.7], "range": [0.8, 0.6, 0.6], "range_without_RPBE": [0.7, 0.5, 0.5]}}, "backward": {"rev-vdW-DF2_zero_point_change_to_the_top_eV": -0.02, "rev-vdW-DF2_prefactor_over_the_top_at_300_°C_per_s": "8.1e+12", "log10_rate_constant_per_s": {"rev-vdW-DF2": [-8.5, -4.7, -2.1], "r²SCAN+rVV10": [-11.9, -7.5, -4.5], "optB88-vdW": [-8.4, -4.7, -2.0], "RPBE": [-8.2, -4.5, -1.9], "range": [3.7, 3.0, 2.6], "range_without_RPBE": [3.5, 2.8, 2.5]}}}, "in_rev-vdW-DF2": {"apart": {"CH3NCH*": "C to 2 Si; N to 1 Si", "CH3N*": "N to 3 Si", "CH*": "C to 3 Si"}, "along_the_path": {"before": {"eV_against_the_top_on_the_structures_mesh": -1.12, "parting_C1–N3_Å": 1.43, "bonded": "C to 2 Si; N to 1 Si"}, "top": {"eV_against_the_top_on_the_structures_mesh": 0.0, "parting_C1–N3_Å": 2.09, "bonded": "C to 2 Si; N to 2 Si"}, "after": {"eV_against_the_top_on_the_structures_mesh": -1.71, "parting_C1–N3_Å": 3.48, "bonded": "C to 3 Si; N to 2 Si"}}, "at_the_top": {"bonds_to_the_slab_Å": {"C1–Si(l)": [1.9], "C1–Si(s)": [1.92], "N3–Si(l)": [1.86, 1.9]}, "own_bonds_Å": {"C1–H2": 1.1, "N3–C4": 1.49, "C4–H5": 1.1, "C4–H6": 1.1, "C4–H7": 1.1}, "bader_charge_e": -2.38, "bader_charges_e": {"C1": -1.28, "H2": 0.06, "N3": -1.51, "C4": 0.28, "H5": 0.01, "H6": 0.03, "H7": 0.03}, "work_function_eV": {"the_layer_alone": 5.05, "with_it": 4.65}, "wavenumbers_cm-1": "444i 145 194 240 293 349 517 552 594 839 903 968 1082 1106 1383 1421 1433 2910 2974 2990 3037", "structure_Å": "C1 0.00 0.00 1.72; H2 -0.39 -0.41 2.66; N3 -0.97 1.81 2.09; C4 -1.05 1.86 3.57; H5 -1.52 0.94 3.95; H6 -1.65 2.72 3.90; H7 -0.04 1.95 4.01; Si(s) -0.35 -0.50 -0.09; Si(l) 1.80 0.50 1.38; Si(l) -0.15 3.36 1.34; Si(l) -2.61 1.33 1.34"}}, "doubts": ["Some of these results are doubtful; see the notes after them."], "notes_on_the_results": {"doubts": ["CH3NCH* moves an atom of the slab or the layer by 0.81 Å, so it doesn't simply lie on the face as that was cut.", "CH3N* moves distant atoms of the slab or the layer by up to 0.52 Å, so its energy may include a change of the face itself.", "The top moves an atom of the slab or the layer by 0.95 Å, so it doesn't simply lie on the face as that was cut."]}, "run_times": ["a search for a fragment's layers with the learned potential PET-MAD (134 atoms): 4,875 s on 16 vCPUs (AMD EPYC).", "anneals by molecular dynamics, and relaxations with a learned potential, and not DFT (123 atoms): 109 s on one shared H100.", "relaxations with a learned potential, and not DFT (123 atoms): 1 s on one shared H100.", "rev-vdW-DF2 relaxation of a slab in our DFT code, 5 runs (123 atoms): 67 to 122 s each on 16 vCPUs (AMD EPYC).", "rev-vdW-DF2 single point on a slab in our DFT code, with a search for lower electronic states, 4 runs (123 to 130 atoms): 30 to 435 s each on 16 vCPUs (AMD EPYC).", "a search for a fragment's poses with the learned potential PET-MAD (130 atoms): 1,497 s on 16 vCPUs (Intel Xeon).", "a search for a step's saddles with the learned potential PET-MAD (130 atoms): 1,567 s on 16 vCPUs (AMD EPYC).", "rev-vdW-DF2 search for a saddle and its ends in our DFT code, with the learned potential PET-MAD choosing the steps (130 atoms): 1,307 s on 16 vCPUs (Intel Xeon).", "r²SCAN+rVV10 single point on a slab in our DFT code, with a search for lower electronic states, 2 runs (123 to 130 atoms): 262 to 273 s each on 16 vCPUs (AMD EPYC, Intel Xeon).", "optB88-vdW single point on a slab in our DFT code, with a search for lower electronic states, 2 runs (123 to 130 atoms): 91 to 222 s each on 16 vCPUs (Intel Xeon).", "RPBE single point on a slab in our DFT code, with a search for lower electronic states, 2 runs (123 to 130 atoms): 99 to 150 s each on 16 vCPUs (Intel Xeon).", "rev-vdW-DF2 force constants of an adsorbate by finite differences in our DFT code, 2 runs (130 atoms): 313 to 655 s each on 16 vCPUs (AMD EPYC)."]}